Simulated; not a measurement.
{"formula": "TiRh3", "space_group": "Pm-3m", "property": "sound speeds, the Debye temperature, and rough estimates of the thermal conductivity", "method": {"name": "Christoffel's equation for sound, starting from the crystal as relaxed in vdW-DF-cx", "program": "VASP 6.6.1", "run_in": "vdW-DF-cx", "by_quantity": ["Debye temperature, longitudinal speed of sound, transverse speed of sound: vdW-DF-cx, from the elastic constants"], "in_general": "The elastic constants, from strained cells in the ground state's own method, give the speeds and the Debye temperature. Cahill's model gives the conductivity of a glass, and Slack's formula a rough one for the crystal, with no scattering calculated and the anharmonicity guessed from Poisson's ratio. In our test on 51 measured crystals, with r²SCAN's elastic constants, Slack's was typically off by a factor of 2.6, either way. The ground state's own program gives the stresses. Our own scripts fit the elastic constants to them, and apply the published formulas."}, "values": {"longitudinal_sound_speed_of_a_polycrystal_in_km/s": 6.44, "shear_sound_speed_of_a_polycrystal_in_km/s": 3.63, "Debye_mean_of_the_sound_speeds_in_km/s": 4.01, "highest_sound_speed_in_any_direction_in_km/s": 6.86, "lowest_sound_speed_in_any_direction_in_km/s": 2.96, "acoustic_impedance_of_a_polycrystal_in_MRayl": 69.2, "Debye_temperature_from_the_elastic_constants_in_K": 497, "least_lattice_thermal_conductivity_at_300_K_by_Cahill's_model_in_W/(m_K)": 1.12, "lattice_thermal_conductivity_at_300_K_by_Slack's_formula_in_W/(m_K)": null}, "structure": {"cell": {"a": 3.806}, "sites": [["Ti", "1a", 0, 0, 0], ["Rh", "3c", 0, 0.5, 0.5]], "relaxed_in": "vdW-DF-cx", "starting_structure": "a measured one from the Crystallography Open Database"}, "notes_on_the_results": {"notes": ["Sound, from the elastic constants by VASP's vdW-DF-cx: in a polycrystal 6.44 km/s lengthwise and 3.63 in shear, from a bulk modulus of 257 GPa, a shear modulus of 142 GPa and a density of 10.74 g/cm³. Its acoustic impedance is 69.2 MRayl.", "The three waves' speeds in km/s are 5.97, 4.17 and 4.17 along a. Over all directions they range from 2.96 to 6.86.", "Debye temperature: 497 K, from a mean speed of 4.01 km/s, which is over the single crystal's directions and weights the slowest waves most.", "Cahill's model gives 1.12 W/(m K) at 300 K for the conductivity that its lattice would have as a glass, which is roughly the least that it could have.", "In vdW-DF-cx it is a metal, whose electrons carry and scatter heat, so Slack's estimate is left out."]}, "run_times": {"this_calculation": ["The learned potential PET-OMat, finite-difference Hessian to precondition DFT's relaxation, 2 runs (4 atoms): 1 s each on 4 vCPUs (Intel Xeon).", "VASP, vdW-DF-cx relaxation in a fixed cell for the elastic constants, 2 runs (4 atoms, 19×19×19 k-mesh, 1 step): 5.5 to 6.5 min each on 16 vCPUs.", "Together these used 3.2 vCPU-hours."]}}